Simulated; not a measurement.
{"series": "Exchange of hydroxide, oxide or water for L, with a charge of 0, to give Te(IV) with 2 × L, at a net charge of 0", "what_changes": "the ligand L", "about": "These values are gathered from the members' own records, and the series may have further members that aren't given here. A pair of members is compared in the methods that have both. The methods disagree on it if two put it in opposite orders, each by more than any stated margin, and it's otherwise too close to tell if one is within that margin. Signs are counted likewise. A percentage is null where the mean size is within the margin. Agreement between methods doesn't show that they're right.", "quantities": [{"quantity": "log₁₀ K of exchange, with 12 outer waters", "methods_and_checks": ["Single points in def2-TZVPD and SMD water, with any CCSD(T) in a local approximation (DLPNO) and near its basis limit, on B3LYP-D4's structures and vibrations of the lowest forms that a learned potential proposed, at 25 °C. Any CCSD(T) has ωB97M-V's outer waters. All methods share their arrangements, which scatter by about 6 kJ/mol a solute, so small differences between members may be chance. We found too few measured constants of this sort to check it. As a rough guide, this is the check of our binding constants. Against 553 binding constants that were measured, or follow from measured constants, ωB97M-V's values with 12 outer waters were 2.5 powers of ten off on average (50% of their mean size), with a mean error of +1.8."], "members": [{"member": "fluoride, as HF", "note": "[TeF(OH)₃(H₂O)] + HF ⇌ [TeF₂(OH)₂(H₂O)] + H₂O.", "ωB97M-V": 4.1, "PBE0-D3(BJ)": 3.8, "r²SCAN-D4": 2.5}, {"member": "peroxide, as H₂O₂", "note": "[Te(HO₂)(OH)₃(H₂O)] + H₂O₂ ⇌ [Te(HO₂)₂(OH)₂(H₂O)] + H₂O.", "ωB97M-V": -0.2, "PBE0-D3(BJ)": 1.7, "r²SCAN-D4": 1.7}], "agreement": {"margin": 0.5, "all methods": {"on_each_member's_sign": {"agree": 1, "disagree": 0, "too_close_to_tell": 1}, "on_each_pair's_order": {"agree": 1, "disagree": 0}}, "PBE0-D3(BJ) against ωB97M-V": {"on_each_member's_sign": {"agree": 1, "disagree": 0, "too_close_to_tell": 1}, "on_each_pair's_order": {"agree": 1, "disagree": 0}, "mean_difference": 0.8, "mean_absolute_difference_as_percent_of_the_mean_size": 51.2, "mean_absolute_difference_in_changes_between_members_as_percent_of_their_mean_size": 51.2}, "r²SCAN-D4 against ωB97M-V": {"on_each_member's_sign": {"agree": 1, "disagree": 0, "too_close_to_tell": 1}, "on_each_pair's_order": {"agree": 1, "disagree": 0}, "mean_difference": 0.15, "mean_absolute_difference_as_percent_of_the_mean_size": 81.4, "mean_absolute_difference_in_changes_between_members_as_percent_of_their_mean_size": 81.4}}}, {"quantity": "log₁₀ K of exchange, with no outer waters", "methods_and_checks": ["Single points in def2-TZVPD and SMD water, with any CCSD(T) in a local approximation (DLPNO) and near its basis limit, on B3LYP-D4's structures and vibrations of the lowest forms that a learned potential proposed, at 25 °C. Each species' form was chosen by ωB97M-V, allowing for outer waters, and so needn't be its lowest without them, or in another method. We found too few measured constants of this sort to check it. As a rough guide, this is the check of our binding constants. Against 553 binding constants that were measured, or follow from measured constants, ωB97M-V's values with no outer waters were 9.3 powers of ten off on average (185% of their mean size), with a mean error of +9.3."], "members": [{"member": "fluoride, as HF", "note": "[TeF(OH)₃(H₂O)] + HF ⇌ [TeF₂(OH)₂] + 2 H₂O.", "ωB97M-V": 8.3, "PBE0-D3(BJ)": 7.8, "r²SCAN-D4": 8.1, "LC-ωPBE-D3(BJ)": 9.0, "CCSD(T)": 8.2}, {"member": "peroxide, as H₂O₂", "note": "[Te(HO₂)(OH)₃] + H₂O₂ ⇌ [Te(HO₂)₂(OH)₂(H₂O)].", "ωB97M-V": -2.1, "PBE0-D3(BJ)": -1.7, "r²SCAN-D4": -0.5, "LC-ωPBE-D3(BJ)": -2.9, "CCSD(T)": -2.6}], "agreement": {"margin": 0.5, "all methods": {"on_each_member's_sign": {"agree": 1, "disagree": 0, "too_close_to_tell": 1}, "on_each_pair's_order": {"agree": 1, "disagree": 0}}, "PBE0-D3(BJ) against ωB97M-V": {"on_each_member's_sign": {"agree": 2, "disagree": 0}, "on_each_pair's_order": {"agree": 1, "disagree": 0}, "mean_difference": -0.05, "mean_absolute_difference_as_percent_of_the_mean_size": 8.7, "mean_absolute_difference_in_changes_between_members_as_percent_of_their_mean_size": 8.7}, "r²SCAN-D4 against ωB97M-V": {"on_each_member's_sign": {"agree": 1, "disagree": 0, "too_close_to_tell": 1}, "on_each_pair's_order": {"agree": 1, "disagree": 0}, "mean_difference": 0.7, "mean_absolute_difference_as_percent_of_the_mean_size": 17.3, "mean_absolute_difference_in_changes_between_members_as_percent_of_their_mean_size": 17.3}, "LC-ωPBE-D3(BJ) against ωB97M-V": {"on_each_member's_sign": {"agree": 2, "disagree": 0}, "on_each_pair's_order": {"agree": 1, "disagree": 0}, "mean_difference": -0.05, "mean_absolute_difference_as_percent_of_the_mean_size": 14.4, "mean_absolute_difference_in_changes_between_members_as_percent_of_their_mean_size": 14.4}, "CCSD(T) against ωB97M-V": {"on_each_member's_sign": {"agree": 2, "disagree": 0}, "on_each_pair's_order": {"agree": 1, "disagree": 0}, "mean_difference": -0.3, "mean_absolute_difference_as_percent_of_the_mean_size": 5.8, "mean_absolute_difference_in_changes_between_members_as_percent_of_their_mean_size": 3.8}}}, {"quantity": "the product's shortest bond from the centre to that ligand, in Å", "methods_and_checks": ["B3LYP-D4 in C-PCM water, with no outer waters. Each species' form was chosen by ωB97M-V, allowing for outer waters, and so needn't be its lowest without them, or in another method."], "members": [{"member": "fluoride, as HF", "note": "In [TeF₂(OH)₂].", "B3LYP-D4": 2.007}, {"member": "peroxide, as H₂O₂", "note": "In [Te(HO₂)₂(OH)₂(H₂O)].", "B3LYP-D4": 2.125}]}]}